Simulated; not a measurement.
{"series": "Permittivity and gap: perovskite CaTiO₃ with 2 K for Ca and 2 M for Ti in 8 formula units, with its cations in a quasi-random order, stress-free", "what_changes": "M", "about": "These values are gathered from the members' own records, and the series may have further members that aren't given here. A pair of members is compared in the methods that have both. The methods disagree on it if two put it in opposite orders, each by more than any stated margin, and it's otherwise too close to tell if one is within that margin. Signs are counted likewise. A percentage is null where the mean size is within the margin. Agreement between methods doesn't show that they're right.", "quantities": [{"quantity": "1000 over the mean static permittivity", "methods_and_checks": ["DFT in VASP at 0 K, in small ordered cells, from structures that the learned potential PET-MAD proposed. Each functional has its own relaxations. A ferroelectric cell's permittivity is that of one frozen domain. So a dopant or strain that makes it more polar can lower it here, and yet raise it at room temperature, by bringing the Curie point nearer. No such permittivity has a check against measurements. Of the checks against measurements that bear on such cells, r²SCAN+rVV10 passed 2 and missed 3, as the members' records say. It missed the check of changes with doping and alloying. A doped cell is one arrangement in one shape of cell, either of which can decide the sign of a change. Undoped CaTiO₃'s permittivity in r²SCAN+rVV10 is about 290 to 590 along its axes, against a measured 170 at room temperature (quoted by Železný and others)."], "members": [{"member": "Nb", "note": "As the cell repeats, its added K and Nb atoms form endless rows of sites under 4 Å apart. Its own record lists a doubt."}, {"member": "Ta", "note": "As the cell repeats, its added K and Ta atoms form endless rows of sites under 4 Å apart. Its own record lists a doubt."}]}, {"quantity": "the permittivity between fields of ±1 MV/cm along the most polarisable axis", "methods_and_checks": ["DFT in VASP at 0 K, in small ordered cells, from structures that the learned potential PET-MAD proposed. Each functional has its own relaxations. Of the checks against measurements that bear on such cells, r²SCAN+rVV10 passed none and missed 1, as the members' records say. A doped cell is one arrangement in one shape of cell, either of which can decide the sign of a change."], "members": [{"member": "Nb", "note": "As the cell repeats, its added K and Nb atoms form endless rows of sites under 4 Å apart. Its own record lists a doubt."}, {"member": "Ta", "note": "As the cell repeats, its added K and Ta atoms form endless rows of sites under 4 Å apart. Its own record lists a doubt."}]}, {"quantity": "the gap, in eV", "methods_and_checks": ["DFT in VASP at 0 K, in small ordered cells, from structures that the learned potential PET-MAD proposed. Each functional has its own relaxations, but for the hybrids and any G₀W₀, which are on the r²SCAN+rVV10 structures. Of the checks against measurements that bear on such cells, HSE06 passed 1 and missed none, as the members' records say. A doped cell is one arrangement in one shape of cell, either of which can decide the sign of a change."], "members": [{"member": "Nb", "note": "As the cell repeats, its added K and Nb atoms form endless rows of sites under 4 Å apart. Its own record lists a doubt.", "r²SCAN+rVV10": 2.68, "PBEsol": 2.28, "LDA": 2.27, "HSE06": 3.8, "dielectric-dependent hybrid": 3.84}, {"member": "Ta", "note": "As the cell repeats, its added K and Ta atoms form endless rows of sites under 4 Å apart. Its own record lists a doubt.", "r²SCAN+rVV10": 2.76, "PBEsol": 2.38, "LDA": 2.36, "HSE06": 3.91, "dielectric-dependent hybrid": 3.96}], "agreement": {"margin": 0.02, "all methods": {"on_each_member's_sign": {"agree": 2, "disagree": 0}, "on_each_pair's_order": {"agree": 1, "disagree": 0}}, "PBEsol against r²SCAN+rVV10": {"on_each_member's_sign": {"agree": 2, "disagree": 0}, "on_each_pair's_order": {"agree": 1, "disagree": 0}, "mean_difference": -0.39, "mean_absolute_difference_as_percent_of_the_mean_size": 14.3}, "LDA against r²SCAN+rVV10": {"on_each_member's_sign": {"agree": 2, "disagree": 0}, "on_each_pair's_order": {"agree": 1, "disagree": 0}, "mean_difference": -0.405, "mean_absolute_difference_as_percent_of_the_mean_size": 14.9, "mean_absolute_difference_in_changes_between_members_as_percent_of_their_mean_size": 12.5}, "HSE06 against r²SCAN+rVV10": {"on_each_member's_sign": {"agree": 2, "disagree": 0}, "on_each_pair's_order": {"agree": 1, "disagree": 0}, "mean_difference": 1.14, "mean_absolute_difference_as_percent_of_the_mean_size": 41.7, "mean_absolute_difference_in_changes_between_members_as_percent_of_their_mean_size": 37.5}, "dielectric-dependent hybrid against r²SCAN+rVV10": {"on_each_member's_sign": {"agree": 2, "disagree": 0}, "on_each_pair's_order": {"agree": 1, "disagree": 0}, "mean_difference": 1.18, "mean_absolute_difference_as_percent_of_the_mean_size": 43.4, "mean_absolute_difference_in_changes_between_members_as_percent_of_their_mean_size": 50.0}}}]}